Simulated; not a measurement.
{"formula": "Mn2NbV3O12", "space_group": "C2/m", "property": "Bader charges", "method": {"name": "r²SCAN+U (U = 1.7 eV on Mn and 1 eV on V), with Bader's analysis of the density", "program": "our DFT code", "known_error": "In our tests on over 100 crystals, our DFT code's and VASP's mean charges of an element differed by 0.01 e in the median, and by about 0.3 e at most, in perchlorates, where our DFT code's match a calculation with all the electrons."}, "notes": ["Sites are numbered by element in the order of the structure's list, and are given only where an element's atoms differ by 0.05 e or more.", "A Bader charge is not an oxidation state: in a salt it's usually smaller, and in an alloy it also counts how the atoms share the space.", "Our own script averages the atoms' charges, and gives any maximum of the density on a bond between two like atoms of a non-metal or metalloid to those atoms.", "The remaining notes are on the crystal's structure and ground state.", "In our tests on oxides of divalent Mn or Ni, the gap in r²SCAN with a U was mostly too narrow, by up to 1.8 eV.", "r²SCAN+U can choose the wrong magnetic order, or give one to a crystal that really has none."], "caution": "The crystal's structure or ground state is in some doubt; see the notes after the results.", "structure": {"cell": {"a": 18.424, "b": 7.137, "c": 6.772, "beta": 108.99}, "sites": [["Mn", "2a", 0, 0, 0], ["Mn", "2b", 0, 0.5, 0], ["Mn", "4f", 0.25, 0.25, 0.5], ["Nb", "4i", 0.0927, 0, 0.5492], ["V", "4i", 0.4046, 0, 0.4556], ["V", "8j", 0.1562, 0.2532, 0.9668], ["O", "4i", 0.0075, 0, 0.3108], ["O", "4i", 0.1533, 0, 0.8822], ["O", "4i", 0.1751, 0, 0.4571], ["O", "4i", 0.3281, 0, 0.5355], ["O", "4i", 0.3445, 0, 0.1163], ["O", "4i", 0.4804, 0, 0.6756], ["O", "8j", 0.0791, 0.2542, 0.0466], ["O", "8j", 0.0983, 0.2596, 0.6399], ["O", "8j", 0.2334, 0.2514, 0.1809]], "relaxed_in": "r²SCAN+U (U = 1.7 eV on Mn and 1 eV on V)", "starting_structure": "a calculated one from the Open Quantum Materials Database"}, "values": {"mean_charges_e": {"Mn": 1.66, "Nb": 2.83, "V": 2.33, "O": -1.09}, "charges_of_unlike_sites_e": {"O1": -1.21, "O2": -1.16, "O3": -1.18, "O4": -1.02, "O5": -1.11, "O6": -1.02, "O7": -1.04, "O8": -1.17, "O9": -1.01}, "mean_basin_volumes_Å3": {"Mn": 10.1, "Nb": 9.3, "V": 6.7, "O": 13.4}}, "ground_state": {"method": "r²SCAN+U", "program": "our DFT code", "energy_above_hull_meV_per_atom": 17, "magnetic_order": "ferromagnetic", "kind_of_order_is_decided_in_this_method": false}, "notes_on_the_results": {"notes": ["The remaining notes are on the crystal's structure and ground state.", "The magnetic order is undecided, since the lowest states are too close to rank with confidence.", "The gap depends on the order: in r²SCAN+U and on the same k-points, another state, with opposed spins and no net moment, has a gap that is 0.30 eV wider."]}, "run_times": {"this_property": ["Our DFT code, r²SCAN+U single point with Bader charges (36 atoms, 120 k-points, spin-polarised): 2.2 min on 16 vCPUs (Intel Xeon)."]}}